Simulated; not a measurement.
{"formula": "Cu3MgNi4O12", "space_group": "Im-3", "property": "electric field gradients and quadrupole couplings", "method": {"name": "r²SCAN+U (U = 3 eV on Cu and 2.4 eV on Ni)", "program": "our DFT code", "known_error": "In our tests on 74 crystals, none a known magnet or with a U, 83 quadrupole couplings lay typically 10% from the measured ones, but small ones can be far off, and in four salts with nearly degenerate d orbitals Fe's Mössbauer splittings were mostly 1.6 to 3 times too large."}, "notes": ["The gradients are for atoms at rest. Vzz is the tensor's principal value of largest size. A coupling is the size of eQVzz/h, for the isotope's tabulated quadrupole moment Q (Stone, IAEA, INDC(NDS)-0833, 2021).", "The gradient at Ni is less sure than the known error says. In our repeats of gradients over 0.3 × 10²¹ V/m² that passed our other checks, our DFT code's and VASP's sizes differed by over a quarter at 17 of 48 sites of Ni and 12 of 44 of Ir, against 4% of all others.", "The gradients are those of the magnetic state, whose order, uneven filling of the orbitals or slight distortion can give a site a gradient or an asymmetry that the structure's symmetry forbids. Where it makes a site's atoms differ, the largest is given. An NQR line leaves out the hyperfine field of that order, which would split it.", "The remaining notes are on the crystal's structure and ground state.", "r²SCAN+U can choose the wrong magnetic order, or give one to a crystal that really has none."], "caution": "Some of these results are doubtful; see the notes after them.", "values": {"sites": {"Cu": {"Vzz_1e21_V_per_m2": -11.8, "asymmetry": 0.25, "Vzz_axis": "along ⟨100⟩", "isotope": "63Cu", "quadrupole_coupling_size_MHz": 62.6, "highest_NQR_line_MHz": 31.6}, "Mg": {"Vzz_1e21_V_per_m2": 0.0}, "Ni": {"Vzz_1e21_V_per_m2": -1.77, "asymmetry": 0.0, "isotope": "61Ni", "quadrupole_coupling_size_MHz": 6.92, "highest_NQR_line_MHz": 3.46}, "O": {"Vzz_1e21_V_per_m2": -14.9, "asymmetry": 0.18, "isotope": "17O", "quadrupole_coupling_size_MHz": 9.2, "highest_NQR_line_MHz": 2.74}}}, "structure": {"cell": {"a": 7.116}, "sites": [["Cu", "6b", 0, 0.5, 0.5], ["Mg", "2a", 0, 0, 0], ["Ni", "8c", 0.25, 0.25, 0.25], ["O", "24g", 0, 0.1721, 0.3054]], "relaxed_in": "r²SCAN+U (U = 3 eV on Cu and 2.4 eV on Ni)", "starting_structure": "a calculated one from the Alexandria database"}, "ground_state": {"method": "r²SCAN+U", "program": "our DFT code", "energy_above_hull_meV_per_atom": 128, "magnetic_order": "ferromagnetic"}, "notes_on_the_results": {"notes": ["By Löwdin's projections, Cu's d orbitals hold 9.20 electrons, and dxy + dx²−y² − (dxz + dyz)/2 − dz² is −0.68, with z along the axis of Vzz. These counts move charge from anions to cations, so they compare only between sites with like neighbours, and to about 0.03 electron. A positive imbalance makes Vzz more positive, but uneven p orbitals, which aren't counted, often outweigh it.", "At Ni and O, a coarser mesh of k-points may change the gradient by up to a quarter, or by 0.04 × 10²¹ V/m² where it is small.", "The remaining notes are on the crystal's structure and ground state.", "The electrons with a U may settle in several states, and this is the lowest that a search found in this cell.", "The crystal comes out as a metal with its U, which suits insulators: a U favours moments, and an order of charges or orbitals that would open a gap can be missed."]}, "run_times": {"this_property": ["Our DFT code, r²SCAN+U single point with electric field gradients, 2 runs (20 atoms, spin-polarised): 39 s (8×8×8 k-mesh) and 82 s (11×11×11 k-mesh) on 16 vCPUs (Intel Xeon).", "Our DFT code, r²SCAN+U single point (20 atoms, 8×8×8 k-mesh, spin-polarised): 71 s on 16 vCPUs (Intel Xeon).", "Together these used 51 vCPU-minutes."]}}